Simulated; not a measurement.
{"formula": "Y2CS", "space_group": "P6_3/mmc", "property": "orbital make-up of the electronic states", "method": {"name": "r²SCAN, with Löwdin's projections of the states", "program": "our DFT code", "known_error": "In our tests on 61 crystals, our DFT code and VASP agreed within 0.05 eV on a centre and 1 point on a share nine times in ten, but another choice of orbitals often changes a share by 10 to 60% of itself, and typically moves a centre by 0.1 eV, or by 0.3 for an early metal's d and 0.7 for a metal's p."}, "notes": ["Our DFT code projects the states on free atoms' orbitals, made orthogonal by Löwdin's method, and our own script averages over energy, so counts and shares are approximate.", "A shell's centre is the mean energy of the middle 80% of its filled states, over all its element's atoms, and its marks are the means around their 10% and 90% points. Its count includes its share of the bonds, so a formally empty shell has one too.", "Energies are from the valence-band top, and states are counted down to −17 eV. A shell may have gaps between its marks, so its centre is a mean and needn't be a level. Weight in a distant band can pull a mark far out, and the centre too.", "The shares of the highest filled and the lowest empty state are means over any states that are degenerate with them. Those within 0.3 eV can differ, since a flatter band nearby can outweigh that state.", "The rest of the states lies in shells that aren't named, such as most elements' outer s, or in no orbital, as between the atoms. Most metals' empty p shells aren't projected on, so their neighbours' counts and shares take in part of that weight.", "The d shell of Y is wide enough to take in part of the neighbours' states, so its weight in the filled states can be too high."], "caution": "The crystal's structure or ground state is in some doubt; see the notes after the results.", "values": {"filled_shells": {"Y 4d": {"electrons_per_atom": 1.8, "centre_eV": null, "lower_mark_eV": null, "upper_mark_eV": -0.6}, "C 2p": {"electrons_per_atom": 3.4, "centre_eV": -0.98, "lower_mark_eV": -1.8, "upper_mark_eV": -0.5}, "S 3p": {"electrons_per_atom": 4.8, "centre_eV": -3.4, "lower_mark_eV": -4.4, "upper_mark_eV": -1.9}}, "shares_within_0.3_eV_of_the_valence_band_top_percent": {"C 2p": 53, "Y 4d": 24, "S 3p": 20, "the rest": 2}, "shares_within_0.3_eV_of_the_conduction_band_bottom_percent": {"Y 4d": 90, "C 2p": 4, "S 3p": 2, "the rest": 3}, "shares_of_the_highest_filled_state_percent": {"C 2p": 54, "S 3p": 28, "Y 4d": 16, "the rest": 2}, "shares_of_the_lowest_empty_state_percent": {"Y 4d": 96, "the rest": 3}}, "structure": {"cell": {"a": 3.711, "c": 12.898}, "sites": [["Y", "4f", "1/3", "2/3", 0.6039], ["C", "2a", 0, 0, 0], ["S", "2c", "1/3", "2/3", 0.25]], "relaxed_in": "r²SCAN", "starting_structure": "a calculated one from the Open Quantum Materials Database"}, "ground_state": {"method": "r²SCAN", "program": "our DFT code", "energy_above_hull_meV_per_atom": 28, "magnetic_order": "none"}, "notes_on_the_results": {"notes": ["Part of Y 4d lies far down, among the s bands, which pull its lower mark down to −9.5 eV, and can pull its centre too, which comes out at −2.65 eV, so neither is given as a value.", "The remaining notes are on the crystal's structure and ground state.", "The crystal lies 28 meV per atom above another structure of this formula, one from Alexandria in space group R-3m.", "In r²SCAN, a gap as narrow as this crystal's is often half the real one, or less."]}, "run_times": {"this_property": ["Our DFT code, r²SCAN single point with density of states (8 atoms, 243 k-points, 1,445-point k-mesh for the density of states): 5 s on 16 vCPUs (Intel Xeon)."]}}